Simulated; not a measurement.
{"formula": "V14MoRh", "space_group": "P4/mmm", "property": "relaxed structure and formation energy", "method": {"name": "r²SCAN", "program": "dft", "known_error": "On magnetic metals in our tests, it missed measured formation enthalpies by 0.08 eV per atom and volumes by 2% on average. Its competing phases and elements may have used any of our builds. Put on one zero, their energies agreed within 0.13 meV per atom in nine of ten, but about one magnetic run in fifty ended in another state."}, "notes": ["A learned potential took the relaxation's first steps, and DFT finished it. No distortion of lower symmetry was looked for, except any that an order of spins or orbitals brings, so the crystal may be unstable against one.", "The hull is built from a list of measured and predicted phases of these elements, in the same method. Most of those were relaxed by a learned potential and then loosely by DFT, which in a few left the potential's cell as it was.", "In our tests the cohesive energies of 22 transition metals missed by 0.4 eV per atom on average, and a compound carries its elements' errors in proportion.", "The states at the Fermi level are averaged over about 0.1 eV.", "A label such as V1 counts that element's sites, in the structure's order.", "The formation energy is relative to bcc V, bcc Mo and fcc Rh.", "Our list of phases has no other structure of this formula, so none was compared.", "r²SCAN can give a metal moments that are too large, or that the real one lacks, and can choose the wrong order."], "caution": "Some of these results are doubtful; see the notes after them.", "structure": {"cell": {"a": 5.974, "c": 5.992}, "sites": [["V", "1a", 0, 0, 0], ["V", "1c", 0.5, 0.5, 0], ["V", "2e", 0, 0.5, 0.5], ["V", "2f", 0, 0.5, 0], ["V", "8r", 0.2495, 0.2495, 0.2471], ["Mo", "1b", 0, 0, 0.5], ["Rh", "1d", 0.5, 0.5, 0.5]], "relaxed_in": "r²SCAN", "before_relaxation": {"source": "a guess, made by putting other elements into another crystal's structure, and relaxing or resizing it with learned potentials", "space_group": "P4/mmm", "cell": {"a": 5.977, "c": 5.981}, "sites": [["V", "1a", 0, 0, 0], ["V", "1c", 0.5, 0.5, 0], ["V", "2e", 0, 0.5, 0.5], ["V", "2f", 0, 0.5, 0], ["V", "8r", 0.2497, 0.2497, 0.2467], ["Mo", "1b", 0, 0, 0.5], ["Rh", "1d", 0.5, 0.5, 0.5]]}}, "values": {"formation_energy_eV_per_atom": -0.124, "energy_above_hull_meV_per_atom": 10, "cohesive_energy_eV_per_atom": 4.9, "band_gap_eV": 0.0, "states_at_fermi_level_per_eV_per_atom": 1.29, "unenhanced_sommerfeld_coefficient_mJ_per_K2_per_mol_of_atoms": 3.03, "density_g_per_cm3": 7.08, "volume_Å3_per_atom": 13.37, "magnetic_order": "ferromagnetic", "kind_of_order_is_decided_in_this_method": false, "net_moment_μB_per_formula_unit": 1.58, "dimensions_of_bonding": 3, "is_polar": false, "nearest_neighbours_Å": {"V–V": 2.58, "V–Mo": 2.6, "V–Rh": 2.6}, "neighbours": {"V1": "12 V (8 at 2.58 and 4 at 2.99 Å) and 2 Mo at 3.00 Å", "V2": "12 V (8 at 2.58 and 4 at 2.99 Å) and 2 Rh at 3.00 Å", "V3": "10 V (8 at 2.60 and 2 at 3.00 Å), 2 Mo at 2.99 Å and 2 Rh at 2.99 Å", "V4": "14 V (8 at 2.58, 4 at 2.99 and 2 at 3.00 Å)", "V5": "12 V (6 at 2.58 to 2.60 and 6 at 2.96 to 3.03 Å), 1 Mo at 2.60 Å and 1 Rh at 2.60 Å", "Mo": "14 V (8 at 2.60, 4 at 2.99 and 2 at 3.00 Å)", "Rh": "14 V (8 at 2.60, 4 at 2.99 and 2 at 3.00 Å)"}, "lowest_mixture_of_other_formulas": [{"formula": "V7Rh", "space_group": "I4/mmm", "share_of_atoms": 0.5, "formation_energy_eV_per_atom": -0.214, "structure_is_from": "Alexandria"}, {"formula": "V14Mo", "space_group": "P-1", "share_of_atoms": 0.412, "formation_energy_eV_per_atom": -0.04, "structure_is_from": "our own calculations"}, {"formula": "V3Mo2", "space_group": "R-3m", "share_of_atoms": 0.087, "formation_energy_eV_per_atom": -0.121, "structure_is_by_analogy": true}], "energy_above_that_mixture_meV_per_atom": 10}, "notes_on_the_results": {"notes": ["Another state ties with parallel spins, which are shown by convention.", "The relaxed crystal is itself among the listed phases, one built by analogy with a form of V₁₄MoRu.", "The magnetic order is undecided, since the lowest states are too close to rank with confidence."]}, "run_times": {"relaxation_and_ground_state": ["The learned potential PET-OMat, first guess at the structure, which DFT may not use (16 atoms): 10 s on 4 vCPUs (AMD EPYC).", "r²SCAN single point, 13 runs (16 atoms): from 12 s (150 k-points, light settings) to 36 s (150 k-points, spin-polarised, light settings) on 4 vCPUs (AMD EPYC), summing to 5.1 min.", "r²SCAN single point, 8 runs: from 14 s (16 atoms, 150 k-points, spin-polarised, light settings) to 98 s (32 atoms, 512 k-points, spin-polarised) on 16 vCPUs (AMD EPYC), summing to 5.9 min.", "r²SCAN relaxation, 5 runs: from 23 s (16 atoms, 200 k-points, spin-polarised, 5 steps) to 2.7 min (32 atoms, 512 k-points, spin-polarised, 5 steps) on 16 vCPUs (AMD EPYC), summing to 5.2 min.", "r²SCAN single point (32 atoms, 72 k-points, spin-polarised, light settings): 5.9 min on 16 vCPUs (AMD EPYC).", "r²SCAN single point with band energies (16 atoms, 1,024 k-points, bands at 123 k-points, spin-polarised): 46 s on 16 vCPUs (AMD EPYC).", "Together these used 5.1 vCPU-hours."]}}